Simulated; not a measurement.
{"material": "amorphous SiO₂/largely crystalline HfO₂ with an oxide layer of 75% Ga and 25% Be", "family": "dipole layers between amorphous silica and largely crystalline hafnia", "design": {"dopant": "Be", "codopant": "Ga", "share": 75}, "added_cations_1e14_per_cm2": {"Be": 1.81, "Ga": 5.44}, "method": "Learned potentials made this structure. NEP89 quenched the two films, and PET-MAD relaxed them, and then, with every mass set to 25 u, melted the middle of the stack at 5000 K, held it at 3200 K for 4.5 ps, cooled it to 1400 K in 9 ps and then to 100 K, and relaxed it. r²SCAN at 500 eV (PAW, Γ point, dipole correction) then relaxed it for up to 12 steps, towards 0.12 eV/Å. Atoms tagged 0 stayed where the potentials put them, and those tagged 2 moved as one body. The undoped stacks' and crystalline oxides' values were calculated beforehand in the DFT code, with the same PAW files. A threshold shift is the vacuum step of a blank, which is the same stack with a layer of HfO₂, less this stack's.", "check_against_measurements": "This method missed its check: for six elements, differences between mean shifts were 0.32 V off, where 0.25 was allowed and predicting no change gives 0.44. That supports a large change's direction, and not its size. The other quantities are unchecked. No measured shift was compared for Be. No measured shift was compared for Ga.", "limits": "There is no silicon channel, gate metal or fixed charge, and the layer was put at the interface by hand. The potentials have no explicit long-range electrostatics. PET-MAD's energies favour large dipoles more than r²SCAN's do, so it probably exaggerates differences between layers. The slab's free faces can set its gap. The melt's height is fixed by an assumed volume for each oxide, which the added thickness mostly repeats.", "note": "This is one small glass. Its step scatters from glass to glass by 0.6 to 1.2 V, depending on the layer, so only the mean of many is a prediction. A state's shares are as the DFT code divides it among the atoms, and another division would give other shares.", "zero_of_the_shifts": "The blank only adds HfO₂ to HfO₂, which should shift nothing, yet its vacuum step lies 0.26 ± 0.05 V from that of the stack with no layer, for an unknown cause. So the zero of these shifts is unsure by about that much, and those from the blank were mostly more negative than the measured ones.", "threshold_shift_of_all_cells_V": {"mean": 0.163, "standard_error": 0.08, "cells": 128, "mean_from_the_stack_with_no_layer": 0.428}, "r2SCAN": {"vacuum_step_hafnia_less_silica_eV": -1.558, "slab_gap_eV": 3.753, "highest_filled_state_shares": {"O": 0.94, "Si": 0.01, "Hf": 0.04, "Ga": 0.0, "Be": 0.02}, "lowest_empty_state_shares": {"O": 0.55, "Si": 0.03, "Hf": 0.08, "Ga": 0.32, "Be": 0.02}, "threshold_shift_V": -0.086, "largest_force_left_eV_per_angstrom": 0.102, "dopants": {"Be": {"effective_coordination_number": 3.61, "oxygen_bond_angstrom": 1.656, "share_of_its_oxygens_on_Si": 0.62, "share_of_its_oxygens_on_Hf": 0.25}, "Ga": {"effective_coordination_number": 4.02, "oxygen_bond_angstrom": 1.879, "share_of_its_oxygens_on_Si": 0.45, "share_of_its_oxygens_on_Hf": 0.45}}, "Si_O_Si_bridges": 41, "oxygens_on_one_Si": 14, "O_O_bonds": 0}, "structure_from_the_learned_potentials": {"cell_angstrom": [10.5, 10.5, 28.0], "elements": "O Si Si O O Si Si O O Si O O Si O O O O O Si O O O O O O O O O Si O O Si O O O Si Si O O O Si O O O Si O O Si O O Si Si Si O Si O O O O Si O O Si Si Si O Si Si O O O O O O Hf O Hf Hf O O O O Hf Hf O Hf O O O O O O Hf Hf O O Hf Hf O O Hf O O Hf Hf O O O O Hf Hf O O Hf O O Hf O O O O O Hf O O Hf O Hf O Hf O O O O Hf O O O Hf O O O O Hf O O O O Ga Ga O O Ga Be O Ga Ga Ga O O O O Be", "tags": "0111010000010110100011110101010100000000111101111010001110010101110110011122112221212211122212112211221222211112112111221212121112222212112211211111111111111111111", "positions_angstrom": [[0.079, 10.281, 7.544], [7.906, 3.288, 11.441], [3.971, 7.015, 12.606], [1.195, 3.544, 9.709], [1.404, 2.57, 7.341], [6.569, 3.566, 8.92], [5.028, 10.358, 6.909], [2.867, 2.865, 5.23], [10.083, 4.404, 7.564], [9.795, 4.608, 5.953], [2.537, 8.238, 8.313], [7.92, 3.378, 9.819], [1.362, 2.436, 5.719], [10.183, 4.876, 17.016], [4.518, 1.024, 11.752], [9.0, 10.304, 5.385], [9.627, 6.978, 15.707], [5.268, 10.115, 8.488], [1.043, 3.939, 8.14], [8.203, 4.44, 5.602], [8.132, 9.391, 9.011], [5.12, 6.51, 11.539], [1.268, 1.704, 11.573], [0.763, 8.544, 10.318], [4.459, 1.349, 6.605], [9.712, 0.226, 12.651], [0.972, 0.906, 5.329], [5.976, 7.726, 9.354], [0.024, 10.211, 5.907], [1.351, 4.242, 12.296], [4.045, 9.175, 6.376], [4.929, 2.413, 11.08], [6.815, 3.069, 7.385], [0.403, 8.743, 5.386], [2.076, 5.134, 7.746], [9.358, 0.05, 8.597], [3.682, 5.298, 7.968], [0.218, 3.483, 5.192], [10.279, 6.094, 5.503], [7.656, 1.917, 5.266], [5.387, 6.33, 9.928], [10.308, 6.679, 12.142], [5.934, 3.442, 14.529], [3.496, 3.246, 11.198], [0.621, 7.326, 6.126], [3.935, 5.701, 9.504], [6.331, 2.969, 11.818], [6.503, 9.295, 9.414], [6.479, 9.748, 10.961], [2.228, 7.192, 5.915], [9.261, 0.997, 14.061], [4.264, 2.882, 6.076], [7.805, 0.562, 6.13], [8.265, 0.832, 7.676], [10.217, 1.174, 11.428], [5.39, 2.6, 9.521], [6.323, 5.157, 9.264], [6.435, 10.212, 6.126], [4.238, 3.925, 7.334], [1.042, 7.182, 11.267], [4.31, 6.599, 7.214], [1.256, 6.299, 9.891], [3.308, 7.849, 6.924], [1.871, 3.178, 11.138], [1.175, 7.663, 8.967], [9.979, 0.637, 9.932], [7.058, 3.302, 5.814], [0.237, 5.852, 15.804], [2.465, 7.282, 12.052], [5.545, 3.432, 5.197], [0.199, 7.421, 7.71], [9.292, 2.478, 11.622], [1.843, 7.194, 18.96], [4.328, 5.078, 16.734], [4.275, 3.778, 21.282], [0.393, 3.781, 22.756], [5.964, 9.075, 18.616], [3.204, 7.299, 17.199], [5.69, 5.533, 20.799], [3.161, 5.528, 20.994], [2.835, 0.276, 22.805], [7.458, 5.657, 17.209], [6.938, 2.027, 22.382], [0.71, 5.504, 18.741], [8.412, 5.528, 20.994], [6.939, 9.026, 22.383], [4.337, 2.13, 17.264], [1.74, 1.804, 16.876], [0.68, 5.18, 14.383], [8.084, 7.276, 22.806], [5.644, 3.781, 22.754], [5.688, 2.031, 20.797], [1.954, 1.807, 14.959], [1.69, 9.025, 22.384], [7.084, 0.312, 18.818], [9.853, 3.793, 19.196], [1.689, 5.527, 22.385], [4.276, 7.278, 21.284], [3.978, 7.649, 15.458], [9.782, 7.101, 19.033], [1.689, 2.027, 22.382], [0.394, 0.28, 22.756], [7.332, 8.969, 17.062], [9.527, 3.778, 21.282], [9.526, 7.279, 21.283], [0.393, 7.282, 22.758], [0.439, 2.031, 20.799], [7.917, 1.966, 13.825], [1.805, 0.357, 18.966], [8.537, 7.418, 17.405], [6.056, 5.579, 18.674], [3.162, 9.027, 20.994], [4.516, 8.525, 13.078], [8.458, 3.732, 17.11], [8.085, 0.276, 22.805], [2.205, 9.043, 17.239], [8.585, 0.194, 17.314], [4.629, 3.902, 19.199], [2.834, 7.274, 22.807], [3.161, 2.029, 20.993], [7.064, 7.345, 19.022], [8.411, 9.028, 20.994], [3.218, 0.331, 17.503], [2.835, 3.777, 22.808], [1.886, 3.814, 18.572], [9.525, 0.278, 21.281], [4.527, 0.274, 19.162], [5.909, 1.976, 18.629], [3.13, 0.235, 15.208], [4.274, 0.278, 21.281], [5.643, 0.282, 22.755], [0.44, 5.532, 20.8], [8.412, 2.029, 20.992], [5.643, 7.281, 22.758], [0.784, 9.023, 18.74], [0.44, 9.031, 20.798], [8.847, 0.073, 15.283], [9.87, 9.086, 17.367], [6.94, 5.527, 22.384], [5.69, 9.031, 20.799], [4.59, 7.192, 18.745], [7.036, 3.652, 18.645], [8.085, 3.777, 22.807], [0.52, 2.047, 18.673], [5.73, 0.031, 14.212], [9.792, 0.337, 19.154], [7.014, 1.782, 16.7], [8.462, 4.071, 15.228], [5.399, 10.06, 12.356], [4.496, 4.51, 14.919], [3.68, 5.685, 13.611], [9.589, 2.015, 17.248], [6.428, 1.614, 14.942], [7.625, 3.654, 14.071], [1.631, 6.148, 16.622], [4.464, 9.349, 15.048], [10.092, 5.029, 12.836], [3.5, 3.721, 17.757], [4.792, 9.568, 16.986], [0.116, 1.871, 14.356], [8.291, 4.453, 12.599], [2.865, 3.55, 14.588], [2.163, 4.716, 13.679]]}, "structure_after_r2SCAN": {"cell_angstrom": [10.5, 10.5, 28.0], "elements": "O Si Si O O Si Si O O Si O O Si O O O O O Si O O O O O O O O O Si O O Si O O O Si Si O O O Si O O O Si O O Si O O Si Si Si O Si O O O O Si O O Si Si Si O Si Si O O O O O O Hf O Hf Hf O O O O Hf Hf O Hf O O O O O O Hf Hf O O Hf Hf O O Hf O O Hf Hf O O O O Hf Hf O O Hf O O Hf O O O O O Hf O O Hf O Hf O Hf O O O O Hf O O O Hf O O O O Hf O O O O Ga Ga O O Ga Be O Ga Ga Ga O O O O Be", "tags": "0111010000010110100011110101010100000000111101111010001110010101110110011122112221212211122212112211221222211112112111221212121112222212112211211111111111111111111", "positions_angstrom": [[0.079, 10.281, 7.544], [7.973, 3.302, 11.404], [4.014, 7.098, 12.55], [1.213, 3.558, 9.699], [1.404, 2.57, 7.341], [6.602, 3.579, 8.911], [5.028, 10.358, 6.909], [2.867, 2.865, 5.23], [10.083, 4.404, 7.564], [9.795, 4.608, 5.953], [2.537, 8.238, 8.313], [7.962, 3.37, 9.785], [1.362, 2.436, 5.719], [10.338, 4.985, 16.907], [4.536, 1.064, 11.718], [9.0, 10.304, 5.385], [9.802, 7.075, 15.56], [5.268, 10.115, 8.488], [1.043, 3.939, 8.14], [8.203, 4.44, 5.602], [8.161, 9.386, 8.998], [5.163, 6.58, 11.496], [1.363, 1.717, 11.522], [0.748, 8.564, 10.3], [4.459, 1.349, 6.605], [9.792, 0.276, 12.579], [0.972, 0.906, 5.329], [6.011, 7.736, 9.301], [0.024, 10.211, 5.907], [1.418, 4.267, 12.252], [4.045, 9.175, 6.376], [4.975, 2.446, 11.056], [6.815, 3.069, 7.385], [0.403, 8.743, 5.386], [2.076, 5.134, 7.746], [9.358, 0.05, 8.597], [3.682, 5.298, 7.968], [0.218, 3.483, 5.192], [10.279, 6.094, 5.503], [7.656, 1.917, 5.266], [5.422, 6.35, 9.893], [10.357, 6.703, 12.16], [6.102, 3.552, 14.471], [3.556, 3.298, 11.17], [0.621, 7.326, 6.126], [3.972, 5.696, 9.497], [6.397, 2.963, 11.786], [6.524, 9.303, 9.38], [6.517, 9.785, 10.911], [2.228, 7.192, 5.915], [9.391, 1.062, 13.984], [4.264, 2.882, 6.076], [7.805, 0.562, 6.13], [8.265, 0.832, 7.676], [10.304, 1.225, 11.368], [5.423, 2.616, 9.5], [6.366, 5.169, 9.255], [6.435, 10.212, 6.126], [4.238, 3.925, 7.334], [1.064, 7.222, 11.263], [4.31, 6.599, 7.214], [1.284, 6.321, 9.902], [3.308, 7.849, 6.924], [1.934, 3.207, 11.104], [1.173, 7.671, 8.966], [10.009, 0.683, 9.891], [7.058, 3.302, 5.814], [0.4, 5.946, 15.695], [2.5, 7.37, 12.019], [5.545, 3.432, 5.197], [0.199, 7.421, 7.71], [9.406, 2.552, 11.566], [2.066, 7.243, 18.85], [4.46, 5.171, 16.618], [4.498, 3.854, 21.145], [0.616, 3.857, 22.619], [6.172, 9.162, 18.484], [3.415, 7.308, 17.096], [5.913, 5.609, 20.662], [3.384, 5.604, 20.857], [3.058, 0.353, 22.668], [7.636, 5.738, 17.06], [7.161, 2.103, 22.245], [0.902, 5.578, 18.614], [8.635, 5.604, 20.857], [7.162, 9.103, 22.246], [4.535, 2.214, 17.115], [1.927, 1.872, 16.732], [0.836, 5.219, 14.314], [8.307, 7.352, 22.669], [5.867, 3.857, 22.617], [5.911, 2.107, 20.66], [2.127, 1.84, 14.817], [1.913, 9.102, 22.247], [7.287, 0.397, 18.703], [10.058, 3.866, 19.065], [1.912, 5.603, 22.248], [4.499, 7.354, 21.146], [4.307, 7.69, 15.422], [9.996, 7.185, 18.897], [1.912, 2.103, 22.245], [0.616, 0.357, 22.619], [7.541, 9.046, 16.951], [9.75, 3.854, 21.145], [9.748, 7.356, 21.146], [0.616, 7.358, 22.621], [0.662, 2.108, 20.662], [8.057, 2.047, 13.75], [2.003, 0.432, 18.828], [8.738, 7.497, 17.274], [6.273, 5.66, 18.55], [3.385, 9.103, 20.857], [4.557, 8.607, 13.019], [8.635, 3.817, 16.954], [8.308, 0.353, 22.668], [2.464, 9.087, 17.141], [8.784, 0.268, 17.21], [4.83, 3.975, 19.06], [3.057, 7.351, 22.67], [3.384, 2.106, 20.856], [7.279, 7.421, 18.891], [8.634, 9.105, 20.857], [3.417, 0.412, 17.376], [3.058, 3.853, 22.671], [2.077, 3.886, 18.427], [9.748, 0.355, 21.144], [4.726, 0.365, 19.03], [6.113, 2.06, 18.493], [3.293, 0.277, 15.086], [4.497, 0.355, 21.144], [5.866, 0.358, 22.618], [0.663, 5.608, 20.663], [8.634, 2.105, 20.855], [5.866, 7.357, 22.621], [1.008, 9.084, 18.603], [0.663, 9.107, 20.661], [8.981, 0.124, 15.187], [10.089, 9.163, 17.236], [7.163, 5.603, 22.247], [5.913, 9.107, 20.662], [4.804, 7.275, 18.634], [7.239, 3.736, 18.516], [8.308, 3.853, 22.67], [0.713, 2.123, 18.529], [5.881, 0.115, 14.109], [9.999, 0.413, 19.018], [7.197, 1.877, 16.584], [8.695, 4.18, 15.064], [5.454, 10.122, 12.297], [4.627, 4.601, 14.8], [3.735, 5.769, 13.55], [9.771, 2.103, 17.12], [6.562, 1.693, 14.846], [7.753, 3.742, 13.986], [1.791, 6.252, 16.498], [4.658, 9.41, 14.973], [10.15, 5.038, 12.833], [3.692, 3.784, 17.628], [5.041, 9.729, 16.851], [0.265, 1.9, 14.277], [8.342, 4.501, 12.514], [3.033, 3.589, 14.468], [2.269, 4.756, 13.595]]}, "run_times": ["melt and quench of 2 cells with the learned potential PET-MAD, 64 runs (163 atoms): 2,956 to 6,486 s each on 4 vCPUs (AMD EPYC).", "r²SCAN relaxation, 128 runs (163 atoms): 114 to 1,093 s each on 16 vCPUs (AMD EPYC, Intel Xeon).", "HSE06 single point, 4 runs (163 atoms): 380 to 1,127 s each on 16 vCPUs (AMD EPYC, Intel Xeon)."]}